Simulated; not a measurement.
{"formula": "Tl3FeO6", "space_group": "Cmc2_1", "property": "magnetic ground state among collinear orders", "method": {"name": "r²SCAN", "program": "dft", "known_error": "On oxides and halides that come out as metals without a U in our tests, it told rightly whether a magnet has a net moment or is an antiferromagnet in 25 of 44, and gave moments to 32 of 38 that have no magnetic order. Its competing phases and elements may have used any of our builds. Put on one zero, their energies agreed within 0.13 meV per atom in nine of ten, but about one magnetic run in fifty ended in another state."}, "notes": ["The moments are spins alone, and a site's is that within a sphere whose radius is about 0.4 of its atom's shortest bond.", "A label such as O1 counts that element's sites, in the structure's order.", "The values with spin–orbit coupling rest on a further run, with no atom moved and the spins started along c. All the others leave it out.", "Plain r²SCAN's moments in the antiferromagnetic metals that we tested were about right where the measured ones are large, but 1 to 2 μB too high where those are about 2 μB or less. Plain r²SCAN also gives moments, small or large, to many metals that have no magnetic order.", "Without a U, r²SCAN can turn an insulating oxide or halide with moments into a metal."], "caution": "Some of these results are doubtful; see the notes after them.", "values": {"magnetic_order": "antiferromagnetic", "kind_of_order_is_decided_in_this_method": true, "net_moment_μB_per_formula_unit": 0.0, "site_moments_μB": {"Fe": [3.54, -3.54], "O1": [0.09, -0.09], "O2": [0.16, -0.16], "O3": [0.14, -0.14]}, "with_spin_orbit": {"sizes_of_spin_moments_μB": {"Fe": 3.54, "O": {"from": 0.01, "to": 0.17}}}, "without_it_on_the_same_k_points": {"sizes_of_spin_moments_μB": {"Fe": 3.54, "O": {"from": 0.01, "to": 0.17}}}, "list_of_orders": [{"order": "the ground state's order (spins opposed in half of the Fe–Fe pairs at 4.80 Å, half at 5.50 Å and all at 7.02 Å)", "energy_meV_per_magnetic_atom": -27}, {"order": "spins opposed in half of the Fe–Fe pairs at 4.80 Å, half at 5.50 Å and half at 7.02 Å", "energy_meV_per_magnetic_atom": -26}, {"order": "spins opposed in half of the Fe–Fe pairs at 4.80 Å, half at 5.50 Å and none at 7.02 Å", "energy_meV_per_magnetic_atom": -24}, {"order": "spins opposed in all of the Fe–Fe pairs at 4.80 Å, none at 5.50 Å and all at 7.02 Å", "energy_meV_per_magnetic_atom": -10.1}, {"order": "parallel spins", "energy_meV_per_magnetic_atom": 0}]}, "structure": {"cell": {"a": 8.922, "b": 10.848, "c": 5.641}, "sites": [["Tl", "4a", 0, 0.1008, 0], ["Tl", "8b", 0.2, 0.3864, 0.0406], ["Fe", "4a", 0, 0.3201, 0.5376], ["O", "4a", 0, 0.2719, 0.2112], ["O", "4a", 0, 0.488, 0.4969], ["O", "8b", 0.1558, 0.2582, 0.7214], ["O", "8b", 0.1608, 0.0081, 0.2767]], "relaxed_in": "r²SCAN", "starting_structure": "a calculated one from the Open Quantum Materials Database"}, "ground_state": {"method": "r²SCAN", "program": "dft", "energy_above_hull_meV_per_atom": 75}, "notes_on_the_results": {"notes": ["By their coarse meshes of k-points, the list's energies can be several meV off.", "Spins are opposed in half of the Fe–Fe pairs at 4.82 Å and in half at 5.49 Å.", "This is the lowest state found from ten collinear starts. The list's distances and energies, per Fe, are from rougher runs with fewer k-points, on the structure relaxed from parallel spins. With the two compared states relaxed and with the full k-points, this state lies 29 meV per Fe below parallel spins. The list leaves out further states, from −9.9 up."]}}